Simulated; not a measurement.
{"formula": "CeThS4", "space_group": "P4/mmm", "property": "relaxed structure and formation energy", "method": {"name": "r²SCAN", "program": "our DFT code", "known_error": "On compounds other than oxides and halides in our tests, it missed measured formation enthalpies by 0.06 eV per atom and volumes by 1.6% on average. Its competing phases and elements may have used any of our builds. Put on one zero, their energies agreed within 0.13 meV per atom in nine of ten, but about one magnetic run in fifty ended in another state."}, "notes": ["A learned potential took the relaxation's first steps, and DFT finished it. No distortion of lower symmetry was looked for, except any that an order of spins or orbitals brings, so the crystal may be unstable against one.", "The values with spin–orbit coupling rest on a further run, with no atom moved. All the others leave it out. In our tests on ThN and ThTe, the coupling raised the formation energy by 0.01 eV per atom in our DFT code, but by 0.06 and 0.03 in VASP.", "The hull is built from a list of measured and predicted phases of these elements, in the same method. Most of those were relaxed by a learned potential and then loosely by DFT, which in a few left the potential's cell as it was.", "In our tests the cohesive energies of Th to Cm missed by up to 1 eV per atom.", "The formation energy is relative to fcc Ce, fcc Th and orthorhombic S₈.", "r²SCAN leaves the 4f electron of trivalent Ce at the Fermi level, which can make an insulator a metal. A partly filled 4f shell has several states in r²SCAN, and a calculation can end in one that is up to 0.1 eV per atom above the lowest.", "Thorium has no stable isotope, so this crystal is radioactive."], "caution": "Some of these results are doubtful; see the notes after them.", "values": {"formation_energy_eV_per_atom": -2.166, "energy_above_hull_meV_per_atom": 28, "cohesive_energy_eV_per_atom": 5.79, "band_gap_eV": 0.89, "gap_is_direct": false, "least_direct_gap_eV": 0.95, "density_g_per_cm3": 5.72, "volume_Å3_per_atom": 24.21, "magnetic_order": "none", "formation_energy_with_spin_orbit_eV_per_atom": -2.165, "band_gap_with_spin_orbit_eV": 0.8, "least_direct_gap_with_spin_orbit_eV": 0.87, "dimensions_of_bonding": 3, "is_polar": false, "nearest_neighbours_Å": {"Ce–S": 2.86, "Th–S": 2.88}, "neighbours": {"Ce": "8 S at 2.86 Å [CeS₈ cube]", "Th": "8 S at 2.88 Å [ThS₈ cube]", "S": "2 Ce at 2.86 Å and 2 Th at 2.88 Å"}, "lowest_mixture_of_other_formulas": [{"formula": "Ce3S5", "space_group": "Pnma", "share_of_atoms": 0.444, "formation_energy_eV_per_atom": -2.314, "structure_is_by_analogy": true}, {"formula": "Th2S5", "space_group": "Pbcn", "share_of_atoms": 0.389, "formation_energy_eV_per_atom": -2.005, "structure_is_from": "the Materials Project"}, {"formula": "ThS2", "space_group": "Fm-3m", "share_of_atoms": 0.167, "formation_energy_eV_per_atom": -2.315, "structure_is_from": "Alexandria"}], "energy_above_that_mixture_meV_per_atom": 28}, "structure": {"cell": {"a": 4.685, "c": 6.619}, "sites": [["Ce", "1a", 0, 0, 0], ["Th", "1d", 0.5, 0.5, 0.5], ["S", "4i", 0, 0.5, 0.247]], "relaxed_in": "r²SCAN", "before_relaxation": {"source": "a calculated one from the Alexandria database", "space_group": "P4/mmm", "cell": {"a": 4.685, "c": 6.609}, "sites": [["Ce", "1a", 0, 0, 0], ["Th", "1d", 0.5, 0.5, 0.5], ["S", "4i", 0, 0.5, 0.2473]]}}, "notes_on_the_results": {"notes": ["Through its 8 S, Ce shares edges with 4 Ce and 8 Th. Through its 8 S, Th shares edges with 8 Ce and 4 Th.", "The ThS₂ in the mixture lies 13 meV per atom below a measured form, which is in space group Pnma (COD 7222862).", "Another structure of this formula, one from Alexandria in space group I4_1/amd, is level with the crystal, and has nearly the same volume.", "No moments survive from a start with parallel spins.", "The band gap is indirect, from X to A. The least direct gap lies at X.", "At its size, the gap in r²SCAN is typically 20 to 40% too narrow, by our tests, and can be under half the real one.", "Its Ce comes out tetravalent, with no moment, which is doubtful in a compound without N, O, F or Cl: in our tests Ce was trivalent in all 30 such compounds that had a gap and a measured structure, though most of their formulas ask for that. So the real crystal, if it exists, may have moments on Ce, and then a narrower gap or none, whatever the method's usual error."]}, "run_times": {"relaxation_and_ground_state": ["The learned potential PET-MAD, first guess at the structure, which DFT may not use (6 atoms): 17 s on 4 vCPUs (AMD EPYC).", "Our DFT code, r²SCAN single point, 3 runs (6 atoms): from 5 s (256 k-points) to 11 s (64 k-points, spin-polarised) on 4 vCPUs, summing to 23 s.", "Our DFT code, r²SCAN relaxation (6 atoms, 108 k-points, 5 steps): 8 s on 4 vCPUs (AMD EPYC).", "Our DFT code, r²SCAN single point with band energies, 2 runs (6 atoms, 150 k-points): 8 s (bands at 14 k-points) and 11 s (bands at 90 k-points) on 4 vCPUs (Intel Xeon).", "Our DFT code, r²SCAN+SOC single point with band energies (6 atoms, 96 k-points, bands at 12 k-points): 13 s on 4 vCPUs (Intel Xeon).", "Together these used 5.3 vCPU-minutes."]}}